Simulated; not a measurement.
{"material": "amorphous Hf₆₃Al₁₉Si₁₈ oxide", "family": "amorphous high-κ oxides", "design": {"base": "Hf", "second": "Si", "second_percent": 18, "third": "Al", "third_percent": 19, "fourth": null, "fourth_percent": 0, "nitrogen": 0}, "nominal_atomic_percent": {"Al": 6.54, "Hf": 21.69, "O": 65.58, "Si": 6.2}, "method": "The learned potential PET-MAD-S 1.6 cooled 6 melts of about 99 atoms (starting temperature 3700 to 4500 K) at 82 to 99 K/ps, with its pressure corrected to DFT's, to 45% of their starting temperature, and then to 300 K in a few ps. r²SCAN+rVV10 then relaxed each glass's atoms and volume at 0 K. Springs kept the hot anions from pairing. So fast a quench leaves more disorder than a real glass has, and the composition may really crystallise or unmix. VASP then calculated the cells in r²SCAN+rVV10 at one k-point, without spin. A cell counts as relaxed if no force is over 0.15 eV/Å. A learned potential proposes how the ions follow a strain or a field, and directions in which it slides are pinned. That can leave one cell's modulus a fifth too high. The moduli are Voigt's averages, an upper bound. Neighbours are counted within 1.32 times the cation's usual distance to its three nearest anions, and their means are over the cations. The mean bond length averages each kind of bond's median. The formation energy is from the elements' crystals and molecules, whose runs had their own cutoff and k-meshes, with no correction. The electrons' responses are plain r²SCAN's. The spectrum is of independent electrons on a finer mesh, with the empty bands raised by HSE06's shift. Tauc's line is fitted where α is 30,000 to 200,000 per cm, and no gap is given where it ends well below the cells' lowest transitions. The index is at 633 nm, from ε∞ in a finite field, with that spectrum's dispersion.", "check_against_measurements": {"summary": "Against measurements on dense films and bulk glasses of oxides and oxynitrides, this method's mean error, and its root-mean-square error in a change, were: density 1% low and 5% (45 cases); Young's modulus 18% low and 21% (29 cases); index 1% high and 3% (34 cases); dielectric constant κ 3% low and 37% (76 cases); Tauc gap 13% low and 23% (31 cases, and 1 with no value). Over amorphous materials of all sorts, they were 1% high and 2% for 50 bond lengths, and 1% high and 13% for 53 coordination numbers. No formation energy or thermal conductivity was compared.", "properties": {"density": {"bar": "met", "least_change_taken_as_resolved": "12%"}, "Young's modulus": {"bar": "missed, with an error in a change of 21% (23% among films), against a bar of 11% and 64% for predicting no change", "least_change_taken_as_resolved": "26%"}, "refractive index": {"bar": "missed, with an error in a change of 4.1% among films, against a bar of 3.5% and 19% for predicting no change", "least_change_taken_as_resolved": "7%"}, "dielectric constant κ": {"bar": "missed, with an error in a change of 37% (45% among films), against a bar of 15% and 90% for predicting no change", "least_change_taken_as_resolved": "57%"}, "Tauc gap": {"bar": "missed, with an error in a change of 23%, against a bar of 9% and 39% for predicting no change", "least_change_taken_as_resolved": "26%"}, "mean bond length": {"bar": "missed, with an error in a change of 2.7% among films, against a bar of 2% and 22% for predicting no change", "least_change_taken_as_resolved": "4%"}, "mean coordination number": {"bar": "missed, with an error in a change of 13% (15% among films), against a bar of 10% and 69% for predicting no change", "least_change_taken_as_resolved": "17%"}}}, "density_g_per_cm3": {"mean": 7.227, "standard_error": 0.116, "cells": 6}, "youngs_modulus_gpa": {"mean": 129.172, "standard_error": 5.87, "cells": 6}, "refractive_index": {"mean": 1.93, "standard_error": 0.01, "cells": 4}, "static_dielectric_constant": {"mean": 14.394, "standard_error": 0.513, "cells": 4}, "tauc_gap_ev": {"mean": 5.643, "standard_error": 0.08, "cells": 4}, "mean_coordination": {"mean": 5.637, "standard_error": 0.064, "cells": 6}, "mean_bond_length_angstrom": {"mean": 2.003, "standard_error": 0.006, "cells": 6}, "formation_energy_ev_per_atom": {"mean": -3.479, "standard_error": 0.006, "cells": 6}, "reuss_lower_bound_on_youngs_modulus_gpa": 106.177, "neighbours": {"Al": {"O": {"number": 4.684, "median_distance_angstrom": 1.824}}, "Hf": {"O": {"number": 6.364, "median_distance_angstrom": 2.11}}, "O": {"Al": {"number": 0.458, "median_distance_angstrom": 1.824}, "Hf": {"number": 2.111, "median_distance_angstrom": 2.11}, "Si": {"number": 0.388, "median_distance_angstrom": 1.632}}, "Si": {"O": {"number": 4.081, "median_distance_angstrom": 1.632}}}, "spectrum": {"note": "Near and below the gap it includes the defect states that so fast a quench leaves.", "photon_energy_ev": [4.6, 5.1, 5.6, 6.1, 6.6, 7.1, 7.6, 8.1, 8.6], "epsilon_2": [0.0, 0.0, 0.012, 0.231, 0.848, 1.945, 3.026, 3.831, 4.12]}, "notes_on_the_results": {"remarks": ["HSE06's highest filled and lowest empty levels at Γ, which may be a defect's, lie 5.35, 5.31, 5.58, 5.71 eV apart in the cells. It puts the six levels on each side of the gap 1.14 eV further apart, on average, than r²SCAN does.", "Tauc's line is fitted to the cells' mean r²SCAN spectrum of independent electrons, raised by that much, where α is 30,000 to 200,000 cm⁻¹. α first reaches 10,000 cm⁻¹ at 5.85 eV and 100,000 cm⁻¹ at 6.55 eV.", "The cells' own indices are 1.913, 1.944, 1.911, 1.952, and those cells' mean density is 7.234 g/cm³."]}, "run_times": ["melt and quench on the learned potential PET-MAD-S 1.6 (with VASP's single points, to correct its pressure), 6 runs (96 to 101 atoms): 3,646 to 8,245 s each on 4 vCPUs (AMD EPYC, Intel Xeon).", "r²SCAN+rVV10 relaxation in VASP, 6 runs (96 to 101 atoms): 320 to 785 s each on 16 vCPUs (AMD EPYC, Intel Xeon).", "r²SCAN response to a field in VASP, 4 runs (96 to 101 atoms): 764 to 2,063 s each on 16 vCPUs (AMD EPYC, Intel Xeon).", "r²SCAN+rVV10 force constants in VASP, 4 runs (96 to 101 atoms): 528 to 811 s each on 16 vCPUs (AMD EPYC).", "r²SCAN+rVV10 elastic constants in VASP, 6 runs (96 to 101 atoms): 749 to 1,691 s each on 16 vCPUs (AMD EPYC, Intel Xeon).", "HSE06 levels in VASP, 4 runs (96 to 101 atoms): 178 to 208 s each on 16 vCPUs (AMD EPYC, Intel Xeon).", "r²SCAN optical spectrum in VASP, 4 runs (96 to 101 atoms): 526 to 839 s each on 16 vCPUs (AMD EPYC, Intel Xeon)."]}